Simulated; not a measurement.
{"formula": "Zr3TiSn", "space_group": "P2_1/c", "property": "orbital make-up of the electronic states", "method": {"name": "r²SCAN, with Löwdin's projections of the states", "program": "our DFT code", "known_error": "In our tests on 61 crystals, our DFT code and VASP agreed within 0.05 eV on a centre and 1 point on a share nine times in ten, but another choice of orbitals often changes a share by 10 to 60% of itself, and typically moves a centre by 0.1 eV, or by 0.3 for an early metal's d and 0.7 for a metal's p."}, "notes": ["Our DFT code projects the states on free atoms' orbitals, made orthogonal by Löwdin's method, and our own script averages over energy, so counts and shares are approximate.", "A shell's centre is the mean energy of the middle 80% of its filled states, over all its element's atoms, and its marks are the means around their 10% and 90% points. Its count includes its share of the bonds, so a formally empty shell has one too.", "Energies are from the Fermi level, and states are counted down to −17 eV. A shell may have gaps between its marks, so its centre is a mean and needn't be a level. Weight in a distant band can pull a mark far out, and the centre too.", "Densities of states are of both spins, and are converged to about 5%, except beside narrow peaks and in dips. Those at the Fermi level are averaged over about 0.1 eV, so beside a steep edge they take in its tail.", "The rest of the states lies in shells that aren't named, such as most elements' outer s, or in no orbital, as between the atoms. Most metals' empty p shells aren't projected on, so their neighbours' counts and shares take in part of that weight.", "These states are calculated without spin–orbit coupling, which would split Sn 5p.", "The remaining notes are on the crystal's structure and ground state.", "r²SCAN can give a metal moments that are too large, or that the real one lacks, and can choose the wrong order."], "caution": "The crystal's structure or ground state is in some doubt; see the notes after the results.", "structure": {"cell": {"a": 7.552, "b": 6.087, "c": 10.393, "beta": 114.93}, "sites": [["Zr", "4e", 0.0089, 0.0917, 0.2602], ["Zr", "4e", 0.2062, 0.1181, 0.0421], ["Zr", "4e", 0.3973, 0.651, 0.8685], ["Ti", "4e", 0.1894, 0.6214, 0.0586], ["Sn", "4e", 0.3956, 0.1508, 0.8293]], "relaxed_in": "r²SCAN", "starting_structure": "a calculated one from the Alexandria database"}, "values": {"filled_shells": {"Zr 4d": {"electrons_per_atom": 3.2, "centre_eV": -1.41, "lower_mark_eV": -3.4, "upper_mark_eV": -0.3}, "Ti 3d": {"electrons_per_atom": 2.8, "centre_eV": -1.05, "lower_mark_eV": -2.5, "upper_mark_eV": -0.2}, "Sn 5s": {"electrons_per_atom": 1.3, "centre_eV": -7.93, "lower_mark_eV": -8.7, "upper_mark_eV": -5.5}, "Sn 5p": {"electrons_per_atom": 3.1, "centre_eV": -2.69, "lower_mark_eV": -4.3, "upper_mark_eV": -0.8}}, "states_at_the_fermi_level_per_eV_per_atom": 0.83, "mean_states_per_eV_per_atom_in_ranges_from_the_fermi_level": {"−1.5 to 0 eV": 1.17, "−0.3 to 0 eV": 1.12, "0 to 0.3 eV": 0.78, "0 to 1.5 eV": 0.89}, "shares_at_the_fermi_level_percent": {"Zr 4d": 60, "Ti 3d": 25, "Sn 5p": 5, "the rest": 10}, "states_at_the_fermi_level_per_eV_per_atom_of_its_element": {"Zr 4d": 0.82, "Ti 3d": 1.02, "Sn 5s": 0.016, "Sn 5p": 0.22}}, "ground_state": {"method": "r²SCAN", "program": "our DFT code", "energy_above_hull_meV_per_atom": 73, "magnetic_order": "antiferromagnetic"}, "notes_on_the_results": {"notes": ["Within 1.5 eV of the Fermi level the density of states, per eV and atom and averaged over about 0.1 eV, is highest (1.29) at −0.40 eV. Within 1.5 eV of the Fermi level it is lowest (0.77) at +0.10 eV.", "The remaining notes are on the crystal's structure and ground state.", "In its magnetic order, a distortion shifts atoms by up to 0.01 Å, which is averaged out in the structure that is given."]}, "run_times": {"this_property": ["Our DFT code, r²SCAN single point with density of states (40 atoms, 4×4×4 k-mesh, 7×7×7 k-mesh for the density of states, spin-polarised): 29 min on 16 vCPUs (Intel Xeon)."]}}